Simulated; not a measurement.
{"material": "amorphous Sn₇₅Mg₁₆Zn₉ oxide", "family": "amorphous oxide semiconductors", "design": {"base": "Sn", "second": "Zn", "second_percent": 9, "third": "Mg", "third_percent": 16, "fourth": null, "fourth_percent": 0}, "nominal_atomic_percent": {"Mg": 5.82, "O": 63.64, "Sn": 27.27, "Zn": 3.27}, "method": "One cell of this glass, which learned potentials quenched from the melt and DFT then relaxed. One cell's values scatter about the glass's. Springs kept the hot anions from pairing. So fast a quench leaves more disorder than a real glass has, and the composition may really crystallise or unmix. VASP then calculated the cells in r²SCAN+rVV10 at one k-point, without spin. A cell counts as relaxed if no force is over 0.15 eV/Å. A learned potential proposes how the ions follow a strain or a field, and directions in which it slides are pinned. That can leave one cell's modulus a fifth too high. The moduli are Voigt's averages, an upper bound. Neighbours are counted within 1.32 times the cation's usual distance to its three nearest anions, and their means are over the cations. The mean bond length averages each kind of bond's median. The formation energy is from the elements' crystals and molecules, whose runs had their own cutoff and k-meshes, with no correction. The electrons' responses are plain r²SCAN's. ε∞ is from our DFT code, by perturbation theory on a 3×3×3 mesh, with the cells as VASP had relaxed them. The ions' part of κ is VASP's, with Born charges from a finite field at one k-point. The spectrum is VASP's, of independent electrons on a 3×3×3 mesh, with the empty bands raised by HSE06's shift. Tauc's line is fitted where α is 30,000 to 200,000 per cm, and no gap is given where it ends well below the cells' lowest transitions. The index is at 633 nm, from our DFT code's ε∞, with that spectrum's dispersion.", "check_against_measurements": {"summary": "Against measurements on dense films and bulk glasses of oxides and oxynitrides, this method's mean error, and its root-mean-square error in a change, were: density 1% low and 5% (45 cases); Young's modulus 18% low and 21% (29 cases); index 1% high and 3% (34 cases); dielectric constant κ 3% low and 37% (76 cases); Tauc gap 13% low and 23% (31 cases, and 1 with no value). Over amorphous materials of all sorts, they were 1% high and 2% for 50 bond lengths, and 1% high and 13% for 53 coordination numbers. No formation energy or thermal conductivity was compared. Those cases had ε∞ from VASP's finite field at one k-point, so the index and κ with our DFT code's ε∞ haven't been compared with measurements.", "properties": {"density": {"bar": "met", "least_change_taken_as_resolved": "12%"}, "Young's modulus": {"bar": "missed, with an error in a change of 21% (23% among films), against a bar of 11% and 64% for predicting no change", "least_change_taken_as_resolved": "26%"}, "refractive index": {"bar": "missed, with an error in a change of 4.1% among films, against a bar of 3.5% and 19% for predicting no change", "least_change_taken_as_resolved": "7%"}, "dielectric constant κ": {"bar": "missed, with an error in a change of 37% (45% among films), against a bar of 15% and 90% for predicting no change", "least_change_taken_as_resolved": "57%"}, "mean bond length": {"bar": "missed, with an error in a change of 2.7% among films, against a bar of 2% and 22% for predicting no change", "least_change_taken_as_resolved": "4%"}, "mean coordination number": {"bar": "missed, with an error in a change of 13% (15% among films), against a bar of 10% and 69% for predicting no change", "least_change_taken_as_resolved": "17%"}}}, "atoms_in_the_cell": {"Mg": 5, "O": 63, "Sn": 27, "Zn": 4}, "density_g_per_cm3": 6.011, "youngs_modulus_gpa": 117.512, "mean_coordination": 5.417, "mean_bond_length_angstrom": 2.05, "formation_energy_ev_per_atom": -1.85, "static_dielectric_constant": 12.765, "refractive_index": 2.052, "bulk_modulus_gpa": 107.568, "shear_modulus_gpa": 44.582, "electronic_dielectric_constant": 4.02, "hse06_gap_between_levels_at_gamma_ev": 2.509, "failures": [], "structure_from_the_learned_potential": {"cubic_cell_side_angstrom": 10.847, "positions_angstrom": {"Mg": [[10.51, 10.623, 7.643], [7.968, 7.783, 4.262], [3.412, 1.83, 0.81], [9.14, 2.04, 8.357], [1.664, 1.046, 3.636]], "O": [[8.723, 1.126, 4.918], [4.106, 7.432, 0.461], [5.241, 1.773, 10.527], [10.028, 7.627, 4.124], [2.324, 0.254, 0.079], [8.353, 3.882, 4.515], [1.156, 9.309, 7.181], [0.951, 6.603, 6.639], [2.022, 2.267, 2.058], [5.66, 3.915, 5.659], [10.759, 2.237, 3.576], [6.89, 8.971, 5.507], [8.471, 0.356, 7.835], [6.747, 4.759, 8.258], [1.805, 7.44, 4.59], [4.2, 9.584, 5.066], [5.948, 0.968, 5.456], [1.691, 8.496, 10.132], [6.895, 6.211, 5.09], [0.189, 6.907, 8.897], [2.897, 6.131, 8.779], [0.155, 1.412, 8.904], [7.926, 2.481, 9.738], [0.817, 5.227, 3.156], [4.224, 6.959, 5.997], [3.386, 1.461, 4.695], [3.24, 0.762, 7.625], [9.251, 5.207, 9.58], [0.837, 4.039, 8.579], [4.742, 10.087, 10.561], [6.024, 10.12, 7.844], [9.359, 4.402, 1.892], [10.512, 2.562, 0.469], [1.395, 4.922, 0.615], [5.825, 4.944, 2.813], [4.897, 1.727, 2.253], [7.553, 10.448, 0.214], [1.052, 9.883, 4.143], [6.417, 6.646, 10.532], [0.378, 1.51, 6.437], [8.964, 3.427, 7.037], [7.843, 1.964, 2.065], [3.847, 8.491, 8.294], [8.528, 8.186, 9.472], [10.807, 0.017, 1.764], [6.131, 7.312, 8.042], [3.294, 4.652, 4.428], [0.171, 4.369, 5.812], [10.277, 10.118, 9.765], [6.243, 10.327, 2.665], [1.854, 8.263, 2.008], [7.275, 7.462, 2.373], [9.522, 9.528, 6.269], [10.269, 7.633, 1.223], [2.976, 3.431, 6.955], [8.751, 6.152, 7.095], [5.516, 2.158, 8.037], [6.998, 4.154, 0.601], [4.512, 4.742, 10.075], [4.454, 7.128, 3.185], [3.468, 10.154, 2.51], [2.632, 2.552, 9.827], [8.848, 9.721, 3.085]], "Sn": [[5.221, 8.57, 6.627], [0.556, 3.557, 2.09], [8.921, 3.757, 0.045], [4.702, 6.848, 9.407], [7.475, 4.66, 6.253], [4.843, 0.353, 3.822], [7.515, 3.862, 2.684], [10.68, 9.027, 2.675], [4.469, 2.316, 6.229], [7.724, 10.687, 6.048], [5.686, 6.63, 1.609], [1.937, 7.801, 8.186], [1.731, 2.185, 7.864], [9.944, 2.677, 5.356], [4.705, 0.402, 8.912], [2.427, 4.495, 9.824], [10.485, 5.307, 7.659], [3.103, 8.576, 3.716], [7.747, 6.454, 8.922], [0.41, 0.726, 10.801], [10.413, 8.222, 10.21], [6.041, 3.418, 9.605], [6.341, 0.851, 1.173], [3.074, 9.295, 0.575], [1.635, 5.462, 4.982], [0.237, 8.522, 5.568], [4.97, 5.669, 4.664]], "Zn": [[9.193, 0.809, 2.985], [7.743, 9.993, 9.195], [1.107, 6.493, 1.694], [7.602, 9.179, 1.68]]}}, "structure_relaxed_by_dft": {"cubic_cell_side_angstrom": 10.829, "positions_angstrom": {"Mg": [[10.486, 10.599, 7.628], [7.963, 7.772, 4.249], [3.41, 1.832, 0.822], [9.117, 2.045, 8.358], [1.648, 1.061, 3.688]], "O": [[8.714, 1.115, 4.912], [4.092, 7.414, 0.457], [5.229, 1.76, 10.517], [10.021, 7.603, 4.108], [2.328, 0.254, 0.067], [8.33, 3.869, 4.516], [1.151, 9.296, 7.17], [0.944, 6.588, 6.632], [2.009, 2.241, 2.063], [5.647, 3.913, 5.655], [10.728, 2.239, 3.564], [6.867, 8.953, 5.481], [8.467, 0.363, 7.814], [6.735, 4.749, 8.243], [1.812, 7.427, 4.594], [4.185, 9.57, 5.06], [5.944, 0.971, 5.443], [1.691, 8.482, 10.111], [6.878, 6.211, 5.085], [0.191, 6.885, 8.889], [2.897, 6.119, 8.749], [0.146, 1.411, 8.876], [7.9, 2.467, 9.74], [0.823, 5.217, 3.156], [4.203, 6.945, 5.992], [3.381, 1.461, 4.691], [3.226, 0.749, 7.612], [9.228, 5.197, 9.559], [0.84, 4.031, 8.565], [4.741, 10.048, 10.537], [6.021, 10.103, 7.835], [9.346, 4.412, 1.896], [10.496, 2.565, 0.462], [1.395, 4.914, 0.613], [5.809, 4.94, 2.81], [4.9, 1.741, 2.262], [7.556, 10.439, 0.217], [1.051, 9.87, 4.138], [6.413, 6.642, 10.51], [0.401, 1.495, 6.397], [8.951, 3.426, 7.034], [7.841, 1.975, 2.067], [3.837, 8.494, 8.275], [8.518, 8.179, 9.444], [10.77, 0.005, 1.741], [6.114, 7.29, 8.006], [3.289, 4.639, 4.415], [0.176, 4.348, 5.81], [10.261, 10.104, 9.745], [6.246, 10.312, 2.66], [1.84, 8.25, 2.002], [7.273, 7.43, 2.358], [9.49, 9.481, 6.268], [10.238, 7.614, 1.22], [2.973, 3.434, 6.944], [8.739, 6.149, 7.072], [5.501, 2.151, 8.026], [6.974, 4.155, 0.605], [4.503, 4.733, 10.065], [4.455, 7.132, 3.177], [3.48, 10.13, 2.493], [2.637, 2.542, 9.802], [8.827, 9.692, 3.097]], "Sn": [[5.208, 8.558, 6.611], [0.556, 3.551, 2.086], [8.901, 3.758, 0.052], [4.694, 6.842, 9.386], [7.459, 4.659, 6.245], [4.838, 0.351, 3.812], [7.507, 3.872, 2.684], [10.661, 9.012, 2.667], [4.466, 2.313, 6.217], [7.706, 10.661, 6.036], [5.673, 6.615, 1.598], [1.932, 7.788, 8.17], [1.727, 2.179, 7.843], [9.923, 2.668, 5.349], [4.69, 0.396, 8.901], [2.426, 4.487, 9.804], [10.459, 5.289, 7.653], [3.094, 8.565, 3.705], [7.732, 6.454, 8.897], [0.416, 0.734, 10.776], [10.397, 8.21, 10.193], [6.023, 3.41, 9.592], [6.347, 0.863, 1.179], [3.068, 9.277, 0.571], [1.633, 5.452, 4.982], [0.235, 8.501, 5.557], [4.957, 5.666, 4.654]], "Zn": [[9.182, 0.799, 2.976], [7.736, 9.986, 9.182], [1.092, 6.48, 1.691], [7.597, 9.153, 1.668]]}}, "run_times": ["r²SCAN response to a field in our DFT code, 4 runs (99 atoms): 25 to 31 s each on one H100."]}